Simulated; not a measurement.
{"formula": "NiSi2", "space_group": "Fm-3m", "property": "shifts of the vibrations at Γ with pressure", "method": {"name": "harmonic modes at Γ, from force constants by perturbation theory in r²SCAN, in cells with 2% less and more volume, with the shape and atoms relaxed", "program": "The DFT code, with our own scripts for the modes and their slopes", "known_error": "In our only test on a metal, Sb, the slope was nearly twice the measured one, while in 14 insulators without moments, half of 62 measured slopes, all under 10 cm⁻¹ per GPa, were met within 0.4."}, "notes": ["A Grüneisen parameter is −d ln ν/d ln V, and a slope is that times the frequency over the bulk modulus, both at zero pressure and 0 K.", "In our tests, two codes' Grüneisen parameters differed by up to 0.15 for lines above 170 cm⁻¹, and mostly by up to 0.4 for those from 90 to 150, and none under 90 was compared.", "The k-points can move a metal's low modes far: in our tests a denser mesh raised one by half in one metal, and made a large imaginary one real in another."], "caution": "Some of these results are doubtful; see the notes after them.", "values": {"highest_mode_slope_cm-1_per_GPa": 4.3, "highest_mode_gruneisen_parameter": 2.14, "least_gruneisen_parameter_of_modes_from_50_cm-1": 2.09, "modes": [{"frequency_cm-1": 318, "symmetry": "T1u", "allowed_in": "infrared", "gruneisen_parameter": 2.09, "slope_cm-1_per_GPa": 4.1, "kinetic_energy_and_motion": "Si 51%, Ni 49%; stretches Ni–Si"}, {"frequency_cm-1": 329, "symmetry": "T2g", "allowed_in": "Raman", "gruneisen_parameter": 2.14, "slope_cm-1_per_GPa": 4.3, "kinetic_energy_and_motion": "Si 100%"}], "bulk_modulus_GPa": 162}, "structure": {"cell": {"a": 5.384}, "sites": [["Ni", "4a", 0, 0, 0], ["Si", "8c", 0.25, 0.25, 0.25]], "relaxed_in": "r²SCAN", "starting_structure": "a measured one from the Crystallography Open Database"}, "ground_state": {"method": "r²SCAN", "program": "dft", "energy_above_hull_meV_per_atom": 0, "magnetic_order": "none"}, "notes_on_the_results": {"notes": ["If it's really a metal, free electrons largely hide the infrared lines.", "A separate calculation of its harmonic spectrum, by frozen waves, found no imaginary mode at its own wavevectors."]}, "run_times": {"this_property": ["r²SCAN relaxation in a fixed cell, 3 runs (3 atoms, 5,488 k-points, 1 step): 4 to 10 s each on 4 vCPUs, summing to 19 s.", "r²SCAN DFPT Γ-point phonons with their ground state, 3 runs (3 atoms, 17×17×17 k-mesh): 23 to 34 s each on 16 vCPUs (AMD EPYC), summing to 87 s.", "Together these used 24 vCPU-minutes."]}}